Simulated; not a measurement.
{"formula": "K2ErPuTe4", "space_group": "P2/m", "property": "refractive index and optical absorption", "method": {"name": "r²SCAN+rVV10 by independent particles, moved to HSE06's gap, without excitons, local fields, phonons or spin–orbit coupling", "program": "our DFT code", "known_error": "We have no test on magnets or with 4f electrons held in the core, and in our tests on 54 other crystals with direct gaps over 1.2 eV, it missed the refractive index measured below the gap by 3% on average."}, "notes": ["Spin–orbit coupling, which is left out, splits a partly filled f shell, and may change the gap and this spectrum markedly.", "The onsets share the error of HSE06's gap. We have no test on such magnets, and in our tests on four magnetic dioxides of actinides HSE06 missed the measured gap by 0.3 eV on average.", "The remaining notes are on the crystal's structure and ground state.", "Er is calculated as trivalent, with its 4f electrons held in the core, so their moment and levels are left out. Its PAW file is pslibrary's, regenerated with an added f projector that was set by agreement with VASP.", "A partly filled 5f shell has several states in r²SCAN, and a calculation can end in one that is up to 0.1 eV per atom above the lowest, with another gap and another ranking of the magnetic orders.", "With moments on an open 5f shell, the gap in r²SCAN+rVV10 was typically one to two thirds of HSE06's in our tests, both without spin–orbit coupling, which may narrow them.", "With spin–orbit coupling a gap in r²SCAN+rVV10 is usually too narrow, so it needn't be nearer the real one than the gap without.", "The ground state's values with spin–orbit coupling are our DFT code's without it, plus the changes that VASP finds in r²SCAN, since our DFT code can't add it with our PAW files that hold 4f electrons in the core.", "r²SCAN+rVV10 can choose the wrong magnetic order, or give one to a crystal that really has none."], "caution": "Some of these results are doubtful; see the notes after them.", "structure": {"cell": {"a": 7.836, "b": 4.486, "c": 8.466, "beta": 107.77}, "sites": [["K", "1a", 0, 0, 0], ["K", "1e", 0.5, 0.5, 0], ["Er", "1f", 0, 0.5, 0.5], ["Pu", "1g", 0.5, 0, 0.5], ["Te", "2m", 0.2294, 0, 0.7104], ["Te", "2n", 0.2545, 0.5, 0.2869]], "relaxed_in": "r²SCAN+rVV10", "starting_structure": "a calculated one from the Alexandria database"}, "values": {"refractive_index_at_long_wavelengths": 2.42, "electronic_permittivity": 5.84, "refractive_index_at_589_nm": 2.69, "refractive_index_at_589_nm_by_polarisation": {"nearly perpendicular to the ab plane": 2.42, "at 6° from a": 2.81, "along b": 2.82}, "birefringence_at_long_wavelengths": 0.21, "birefringence_at_589_nm": 0.397, "abbe_number": null, "onset_of_direct_absorption_at_1_per_μm_eV": 2.12, "onset_above_band_gap_eV": 0.21, "onset_of_direct_absorption_at_10_per_μm_eV": 2.8, "direct_absorption_at_589_nm_per_μm": 0.94, "efficiency_of_an_ideal_solar_cell_0.5_μm_thick_by_direct_absorption_percent": 17.9}, "ground_state": {"method": "r²SCAN+rVV10", "program": "our DFT code", "energy_above_hull_meV_per_atom": 2, "magnetic_order_without_4f_moments": "antiferromagnetic"}, "notes_on_the_results": {"notes": ["Every transition is moved up by 1.03 eV, which makes the least direct gap 1.93 eV, as in HSE06. The band gap in HSE06 is 1.91 eV, and without phonons nothing is absorbed between the two.", "The transition across r²SCAN+rVV10's least direct gap is forbidden or nearly so: its Kane energy 2|p|²/m is under 0.01 eV. The first transition at that point whose mean Kane energy is 1 eV or more lies 1.74 eV higher.", "Some polarisation reaches 1 per μm at 1.99 eV, and each has done so by 2.42 eV. But they don't all reach it at once until 2.73 eV.", "Up to 9 eV, the mean ε₂, smoothed by 0.1 eV, has peaks of 0.55 at 2.2 eV, 6.7 at 4.3 eV, 8.0 at 6.5 eV and 8.8 at 7.2 eV.", "Light of 589 nm lies above the direct gap, so the index there is the real part of a complex one, which we haven't tested and which can change fast with the wavelength. The mean index rises by 0.1923 from 656 to 486 nm, for an Abbe number of 8.8, which doesn't count, since the crystal absorbs at or near those wavelengths.", "Sunlight (AM1.5G) offers 16.8 mA/cm² above the band gap of 1.91 eV, of which a film 500 nm thick on a mirror, with no reflection at its front, absorbs 12.2. With only the radiative loss of a perfect absorber with that gap, a film's efficiency would be 17.9%. That is as uncertain as the absorption near the edge.", "The shift exceeds the gap that it corrects, so the strength of the absorption near the edge is uncertain. Where that absorption is strong, the index is uncertain too, even at long wavelengths. In a magnet one shift for all transitions is crude, and those within an ion's own shell, which colour many such crystals, are missing. With Pu, spin–orbit coupling could lower the edge by anything from almost nothing to about 1.2 eV, and no value from this spectrum is corrected for that. If p, d or f levels of Pu and Te form a band edge, spin–orbit coupling mixes them, which can brighten a weak or forbidden transition, though not one that parity forbids, and can shrink the spread between polarisations. The 4f electrons of Er are held in the core, so every transition from or to them is missing, and the real crystal can absorb light below these onsets. r²SCAN+rVV10 misplaces the f levels of Pu, so the transitions from or to them are unreliable.", "The remaining notes are on the crystal's structure and ground state.", "The ground state's moments on plutonium are the spins alone, without the orbital moments that spin–orbit coupling brings. The real moments on plutonium, and their order, may be quite different, or they may vanish.", "The ground state's band edges weren't searched for again with spin–orbit coupling, so its gap with that may be too wide."]}, "run_times": {"this_property": ["Our DFT code, HSE06 single point with band energies, 2 runs (16 atoms, 18 k-points, bands at 6 k-points, spin-polarised): 7.4 to 9.8 min each on 32 vCPUs.", "Our DFT code, PBEsol+U single point, 2 runs (16 atoms, 6 k-points, spin-polarised): 26 to 85 s each on 4 vCPUs (Intel Xeon).", "Our DFT code, PBEsol+U search for the lowest filling of the orbitals (16 atoms, 6 k-points, spin-polarised, light settings): 3.5 min on 4 vCPUs (Intel Xeon).", "Our DFT code, r²SCAN+rVV10 single point with independent-particle optics, 2 runs (16 atoms, 84 k-points, spin-polarised): 3.2 min (1 k-point for the optics, 61 empty bands) and 48 min (131 empty bands, k·p interpolation between the k-points) on 16 vCPUs (Intel Xeon).", "Together these used 23 vCPU-hours."]}}